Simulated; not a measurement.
{"formula": "LiSrAlF6", "space_group": "P2_1/c", "property": "effective masses", "method": {"name": "r²SCAN without spin–orbit coupling or phonons, as the bare bands' conductivity masses, averaged over each edge's carriers at 300 K", "program": "The DFT code and BoltzTraP2 26.3.1", "known_error": "We have no test on bands as narrow as its holes', whose masses depend strongly on the functional, and whose real carriers often hop as small polarons, while in our tests the electrons' masses of 12 semiconductors were 8% off HSE06's."}, "notes": ["A carrier's mass is the harmonic mean over directions.", "The distance to the next band is the least at one k-point, among the states within 0.1 eV of the edge.", "Values are capped at 50 mₑ. A heavier mass is only rough, and the interpolation's noise can make it far too light.", "Coordinates of k are in the reciprocal axes of the conventional cell.", "The remaining notes are on the crystal's structure and ground state.", "The gap of a halide in r²SCAN is typically 25 to 35% too narrow, by our tests."], "structure": {"cell": {"a": 5.032, "b": 10.172, "c": 8.38, "beta": 90.72}, "sites": [["Li", "4e", 0.2418, 0.0743, 0.1646], ["Sr", "4e", 0.1752, 0.6802, 0.0254], ["Al", "4e", 0.2668, 0.0986, 0.761], ["F", "4e", 0.0338, 0.5155, 0.8177], ["F", "4e", 0.0967, 0.2426, 0.2292], ["F", "4e", 0.1332, 0.1061, 0.9564], ["F", "4e", 0.3626, 0.1115, 0.5545], ["F", "4e", 0.3979, 0.5664, 0.2824], ["F", "4e", 0.4251, 0.6645, 0.6765]], "relaxed_in": "r²SCAN", "starting_structure": "a calculated one from the Materials Project"}, "values": {"electron_mass_mₑ": 0.59, "electron_masses_by_direction_mₑ": {"at 16° from the normal to the bc plane": 0.61, "across that direction": 0.58}, "electron_density_of_states_mass_mₑ": 0.58, "effective_density_of_conduction_states_at_300_K_per_cm3": 1.1e+19, "conduction_bottom_at": "Γ", "distance_to_the_next_conduction_band_eV": 1.32, "hole_mass_mₑ": 22, "hole_masses_by_direction_mₑ": {"at 19° from c": 12, "along b": 24, "at 19° from the normal to the bc plane": "over 50"}, "hole_density_of_states_mass_mₑ": 21, "effective_density_of_valence_states_at_300_K_per_cm3": 2.5e+21, "valence_top_at": "near k = (0.13, 0, 0.24)", "distance_to_the_next_valence_band_eV": 0.0}, "ground_state": {"method": "r²SCAN", "program": "dft", "energy_above_hull_meV_per_atom": 10, "magnetic_order": "none"}, "notes_on_the_results": {"notes": ["The valence band comes within 0.02 eV of its top at Γ too.", "Holes, whose edge lies at a point near k = (0.13, 0, 0.24): 12.0 mₑ at 19° from c, 23.9 along b and 78 at 19° from the normal to the bc plane, with a harmonic mean of 21.8. Their band comes within 0.02 eV of that edge at Γ, where the gap counts as direct. Their density-of-states mass, with all bands and valleys, is 21.2 mₑ. At the edge's own wavevector, the next band lies 0.06 eV lower. Among the states within 0.1 eV of the edge, that vertical distance falls to zero.", "The remaining notes are on the crystal's structure and ground state.", "The crystal lies 10 meV per atom above another structure of this formula, one from the Materials Project in space group P-31c."]}, "run_times": {"this_property": ["r²SCAN single point with band energies, 5 runs (36 atoms, 24 k-points): from 15 s (bands at 48 k-points) to 43 s (bands at 320 k-points) on 16 vCPUs (AMD EPYC), summing to 2.3 min.", "r²SCAN single point with band energies (36 atoms, 24 k-points, bands at 1 k-point): 18 s on 4 vCPUs (Intel Xeon).", "BoltzTraP2, band interpolation and Boltzmann transport (36 atoms, 15 bands, 437 irreducible k-points): 7 s on 4 vCPUs (AMD EPYC).", "Together these used 38 vCPU-minutes."]}}